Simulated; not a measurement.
{"formula": "Ta3Ru4Al", "space_group": "P4/mmm", "property": "magnetic ground state among collinear orders", "method": {"name": "r²SCAN", "program": "dft", "known_error": "On metals with no moment on V to Ni or in an f shell in our tests, it told rightly whether a magnet has a net moment or is an antiferromagnet in 4 of 7, gave moments to 7 of 18 that have no magnetic order, and made weak magnets' moments several times too large. Its competing phases and elements may have used any of our builds. Put on one zero, their energies agreed within 0.13 meV per atom in nine of ten, but about one magnetic run in fifty ended in another state."}, "notes": ["The moments are spins alone, and a site's is that within a sphere whose radius is about 0.4 of its atom's shortest bond.", "A label such as Ta1 counts that element's sites, in the structure's order.", "The values with spin–orbit coupling rest on a further run, with no atom moved and the spins started along c. All the others leave it out."], "caution": "Some of these results are doubtful; see the notes after them.", "structure": {"cell": {"a": 3.077, "c": 12.829}, "sites": [["Ta", "1a", 0, 0, 0], ["Ta", "2g", 0, 0, 0.2615], ["Ru", "2h", 0.5, 0.5, 0.1396], ["Ru", "2h", 0.5, 0.5, 0.3824], ["Al", "1b", 0, 0, 0.5]], "relaxed_in": "r²SCAN", "starting_structure": "a calculated one from the Alexandria database"}, "values": {"magnetic_order": "antiferromagnetic", "kind_of_order_is_decided_in_this_method": false, "net_moment_μB_per_formula_unit": 0.0, "site_moments_μB": {"Ta1": [0.04, -0.04], "Ru1": [0.28, -0.28]}, "with_spin_orbit": {"sizes_of_spin_moments_μB": {"Ru": {"from": 0.01, "to": 0.27}}}, "without_it_on_the_same_k_points": {"sizes_of_spin_moments_μB": {"Ru": {"from": 0.01, "to": 0.28}}}, "list_of_orders": [{"order": "the ground state's order (spins opposed in none of the Ru1–Ru1 pairs at 3.08 Å and all at 9.24 Å)", "energy_meV_per_magnetic_atom": -0.5}, {"order": "parallel spins", "energy_meV_per_magnetic_atom": 0}, {"order": "spins opposed in half of the Ru1–Ru1 pairs at 3.08 Å and all at 9.24 Å", "energy_meV_per_magnetic_atom": 5.8}, {"order": "spins opposed in all of the Ru1–Ru1 pairs at 3.08 Å and none at 9.24 Å", "energy_meV_per_magnetic_atom": 6.2}]}, "ground_state": {"method": "r²SCAN", "program": "dft", "energy_above_hull_meV_per_atom": 81}, "notes_on_the_results": {"notes": ["By their coarse meshes of k-points, the list's energies can be several meV off.", "The magnetic order is undecided, since the lowest states are too close to rank with confidence. One of them has a net moment of 0.7 μB per formula unit, and the values are for another. Spins are parallel out to 9.23 Å, and opposed in all of the Ru1–Ru1 pairs at 9.25 Å and in none at 9.41 Å. The spins form (001) layers 3.6 to 9.2 Å apart, two up and two down. DFT often gives a metal weak moments that the real one lacks, so this one's may not be real.", "This is the lowest state found from 13 collinear starts. The list's distances and energies, per magnetic atom, are from rougher runs with fewer k-points, on the structure relaxed from parallel spins. With the two compared states relaxed and with the full k-points, this state lies 0.5 meV per magnetic atom below parallel spins. The list leaves out further states, from +6.5 up. The atoms that count as magnetic here are half of the Ru."]}}